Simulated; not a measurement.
{"formula": "TaMnRuGa", "space_group": "F-43m", "property": "optical response and colour of a metal", "method": {"name": "r²SCAN", "program": "dft", "known_error": "In our tests on 21 metals, its reflectance near 633 nm missed the measured one by 4 percentage points in the median, but by 19 to 28 in copper, TiN and AuAl₂, and in an earlier test by 38 in VN."}, "notes": ["The spectrum is that of independent particles, without local fields or spin–orbit coupling. The free electrons' damping isn't calculated, but taken as 0.1 eV. The transitions between bands are smeared by 0.1 eV, and their lifetimes, which would smooth peaks and dips, are left out.", "A reflectance is a flat surface's at normal incidence, and the colour is that of its mirror reflection in daylight. They and ε are means over polarisations. The film is free-standing and has that mean ε, and the sunlight is AM1.5G. The sphere is far smaller than the wavelength, and a value for a range is a mean over photon energy. The dip is the lowest clear local minimum from 390 to 750 nm, and its place is only rough.", "These are the figures of the magnetic order that is given, and can change much with that order. The plasma energy and colour can be far off if the moments are false. Its magnetic order, with its orbitals, has less symmetry than the structure, and so adds to any difference between polarisations. Domains, or warmth, would average that part out.", "The lowest plasmon is taken as the first energy at which ε₁ rises through zero with an ε₂ under 2, or under 5 if that zero is sharp. The strongest peak of energy loss can lie far higher. Over 8 eV ε₁ often grazes zero, so the plasmon can be many eV wide, and another zero could have counted. Its energy hasn't been tested against measurement.", "The remaining notes are on the crystal's structure and ground state.", "r²SCAN can give a metal moments that are too large, or that the real one lacks, and can choose the wrong order."], "caution": "The crystal's structure or ground state is in some doubt; see the notes after the results.", "values": {"unscreened_plasma_energy_of_free_electrons_eV": 3.0, "polarisation_of_plasmon_and_onset": "in the direction in which the crystal conducts best", "lowest_plasmon_eV": 19.1, "interband_onset_eV": null, "reflectance_percent": {"450 nm": 44, "550 nm": 50, "633 nm": 49, "650 nm": 49}, "permittivity_at_633_nm": {"ε1": 10, "ε2": 21}, "dip_in_reflectance": {"wavelength_nm": 440, "reflectance_percent": 43}, "interband_ε2": {"0.5 eV": 48, "0.75 eV": 41, "1 eV": 25, "1.25 eV": 19, "1.5 eV": 21, "2 eV": 21, "3 eV": 17, "5 eV": 13}, "colour_CIELAB": {"L*": 76, "a*": -3, "b*": 5, "C*": 6}, "sunlight_absorbed_by_an_opaque_piece_percent": 48, "daylight_through_a_10_nm_film_percent": 20, "width_of_hyperbolic_range_eV": null, "absorption_of_a_small_sphere_in_water_um2_per_um3": {"400 to 700 nm": 9.9, "700 to 1350 nm": 4.9}, "mean_interband_ε2_from_800_to_2500_nm": 29}, "structure": {"cell": {"a": 6.16}, "sites": [["Ta", "4a", 0, 0, 0], ["Mn", "4c", 0.25, 0.25, 0.25], ["Ru", "4d", 0.75, 0.75, 0.75], ["Ga", "4b", 0.5, 0.5, 0.5]], "relaxed_in": "r²SCAN", "starting_structure": "a calculated one from the Open Quantum Materials Database"}, "ground_state": {"method": "r²SCAN", "program": "dft", "energy_above_hull_meV_per_atom": 110, "magnetic_order": "antiferromagnetic"}, "notes_on_the_results": {"notes": ["The free electrons' plasma energy is 3.00 eV (3.4 along c, 2.8 along b and 2.8 along a). The plasmon is given for light polarised in the direction in which the crystal conducts best. That polarisation's ε₁ first rises through zero at 1.18 eV, but with an ε₂ of 18 that is too damped to count as a plasmon. The lowest zero that is sharp, or has little loss, is the plasmon at 19.10 eV.", "Up to 8 eV, the mean ε₂ of the transitions between bands has a local peak of 23 at 3.4 eV. For light polarised in the direction in which the crystal conducts best, the ε₂ of the transitions between bands is already over 1 at 0.3 eV, the lowest energy that is looked at, so no onset is given. A clear window, in which it stays under 1 just above the plasmon, is looked for only where the plasmon lies under 5 eV.", "At 633 nm, depending on the polarisation, the reflectance runs from 45 to 51%, a contrast of 6 points.", "Between 0.5 and 5 eV, a small sphere of it in water absorbs with its most prominent peak at 2.72 eV, where its cross-section for each volume is 14 μm² per μm³ and ε is 4.4 + 15i for the polarisation that absorbs most. By 5 eV that cross-section has risen further, to 39. The sphere's plasmon needs ε₁ near −3.5 and a small ε₂.", "From 0.41 eV to 1.17 eV, ε₁ is negative for one polarisation and positive for another, and that is the widest of several such stretches. But to count as hyperbolic it has to be larger in size than ε₂ in both, and no such range is 0.05 eV wide. Within that stretch it comes nearest at 0.68 eV, where ε is −17 + 42i along c and 13 + 46i along a.", "The order of its spins splits polarisations that the structure makes alike, so its contrast between polarisations and any hyperbolic range may owe something to that order, and aren't given as values.", "The remaining notes are on the crystal's structure and ground state.", "In its magnetic order, a distortion strains the crystal by up to 2.0%, which is averaged out in the structure that is given."]}, "run_times": {"this_property": ["r²SCAN single point with independent-particle optics (8 atoms, 2,048 k-points, 125 bands, k·p interpolation between the k-points, spin-polarised): 4.0 min on 16 vCPUs (Intel Xeon)."]}}